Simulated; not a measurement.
{"formula": "Ru(TeO3)2", "space_group": "P2_1/c", "property": "magnetic ground state among collinear orders", "method": {"name": "r²SCAN", "program": "dft", "known_error": "On insulators without a U in our tests, it told rightly whether a magnet has a net moment or is an antiferromagnet in 124 of 135, missed measured ordered moments by 0.4 μB on average, and gave an order to 9 of 22 that really have none. Its competing phases and elements may have used any of our builds. Put on one zero, their energies agreed within 0.13 meV per atom in nine of ten, but about one magnetic run in fifty ended in another state."}, "notes": ["The moments are spins alone, and a site's is that within a sphere whose radius is about 0.4 of its atom's shortest bond. That holds only a third to three quarters of a 4d or 5d ion's spin.", "A label such as O1 counts that element's sites, in the structure's order.", "The values with spin–orbit coupling rest on a further run, with no atom moved and the spins started along c. All the others leave it out.", "The magnetic orders were compared without spin–orbit coupling, which is strong on Ru, and can change which is lowest."], "caution": "Some of these results are doubtful; see the notes after them.", "values": {"magnetic_order": "antiferromagnetic", "kind_of_order_is_decided_in_this_method": true, "net_moment_μB_per_formula_unit": 0.0, "site_moments_μB": {"Ru": [1.13, -1.13], "O1": [0.03, -0.03], "O2": [0.07, -0.07], "O3": [0.04, -0.04]}, "with_spin_orbit": {"sizes_of_spin_moments_μB": {"Ru": 1.12}}, "without_it_on_the_same_k_points": {"sizes_of_spin_moments_μB": {"Ru": 1.13}}, "list_of_orders": [{"order": "the ground state's order (spins opposed in all of the Ru–Ru pairs at 5.40 Å, none at 5.80 Å and none at 7.11 Å)", "energy_meV_per_magnetic_atom": -7.5}, {"order": "spins opposed in none of the Ru–Ru pairs at 5.40 Å, all at 5.80 Å and none at 7.11 Å", "energy_meV_per_magnetic_atom": -4.8}, {"order": "spins opposed in all of the Ru–Ru pairs at 5.40 Å, half at 5.80 Å and none at 7.11 Å", "energy_meV_per_magnetic_atom": -4.4}, {"order": "spins opposed in all of the Ru–Ru pairs at 5.40 Å, half at 5.80 Å and all at 7.11 Å", "energy_meV_per_magnetic_atom": -4.4}, {"order": "parallel spins", "energy_meV_per_magnetic_atom": 0}]}, "structure": {"cell": {"a": 5.402, "b": 7.105, "c": 9.17, "beta": 123.76}, "sites": [["Ru", "2a", 0, 0, 0], ["Te", "4e", 0.3122, 0.1585, 0.7903], ["O", "4e", 0.1869, 0.0881, 0.2468], ["O", "4e", 0.2757, 0.7145, 0.5845], ["O", "4e", 0.3067, 0.1516, -0.0032]], "relaxed_in": "r²SCAN", "starting_structure": "a calculated one from the Open Quantum Materials Database"}, "ground_state": {"method": "r²SCAN", "program": "dft", "energy_above_hull_meV_per_atom": 39}, "notes_on_the_results": {"notes": ["By their coarse meshes of k-points, the list's energies can be several meV off.", "Spins are opposed in all of the Ru–Ru pairs at 5.40 Å and in none at 5.80 Å. The spins form alternating (100) layers, 4.5 Å apart.", "This is the lowest state found from nine collinear starts. The list's distances and energies, per Ru, are from rougher runs with fewer k-points, on the structure relaxed from parallel spins. With the full k-points, and relaxed only where that promised a gain, this state lies 7.5 meV per Ru below parallel spins. Relaxing this order promised next to no gain, so its structure is the one to which the parallel start relaxed. The list leaves out further states, from −2.4 up.", "Without a U, the gap in r²SCAN of a compound with moments on an open d shell can be several times too narrow."]}}